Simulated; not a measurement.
{"formula": "ScZnSi", "space_group": "P6_3/mmc", "property": "orbital make-up of the electronic states", "method": {"name": "r²SCAN, with Löwdin's projections of the states", "program": "our DFT code", "known_error": "In our tests on 61 crystals, our DFT code and VASP agreed within 0.05 eV on a centre and 1 point on a share nine times in ten, but another choice of orbitals often changes a share by 10 to 60% of itself, and typically moves a centre by 0.1 eV, or by 0.3 for an early metal's d and 0.7 for a metal's p."}, "notes": ["Our DFT code projects the states on free atoms' orbitals, made orthogonal by Löwdin's method, and our own script averages over energy, so counts and shares are approximate.", "A shell's centre is the mean energy of the middle 80% of its filled states, over all its element's atoms, and its marks are the means around their 10% and 90% points. Its count includes its share of the bonds, so a formally empty shell has one too.", "In our tests against measurement (in arXiv:1505.05245 and arXiv:2007.11150), r²SCAN put the d states of Zn and Cd 1.6 to 3.2 eV too high.", "Energies are from the Fermi level, and states are counted down to −17 eV. A shell may have gaps between its marks, so its centre is a mean and needn't be a level. Weight in a distant band can pull a mark far out, and the centre too.", "Densities of states are of both spins, and are converged to about 5%, except beside narrow peaks and in dips. Those at the Fermi level are averaged over about 0.1 eV, so beside a steep edge they take in its tail.", "The rest of the states lies in shells that aren't named, such as most elements' outer s, or in no orbital, as between the atoms. Most metals' empty p shells aren't projected on, so their neighbours' counts and shares take in part of that weight.", "The d shell of Sc is wide enough to take in part of the neighbours' states, so its weight in the filled states and at the Fermi level can be too high."], "structure": {"cell": {"a": 4.054, "c": 14.274}, "sites": [["Sc", "2a", 0, 0, 0], ["Sc", "2b", 0, 0, 0.25], ["Zn", "4f", "1/3", "2/3", 0.1454], ["Si", "4f", "1/3", "2/3", 0.615]], "relaxed_in": "r²SCAN", "starting_structure": "a calculated one from the Alexandria database"}, "values": {"filled_shells": {"Sc 3d": {"electrons_per_atom": 2.1, "centre_eV": -2.16, "lower_mark_eV": -6.7, "upper_mark_eV": -0.4}, "Zn 3d": {"electrons_per_atom": 9.9, "centre_eV": -8.03, "lower_mark_eV": -8.4, "upper_mark_eV": -7.6}, "Si 3p": {"electrons_per_atom": 3.7, "centre_eV": -3.11, "lower_mark_eV": -6.6, "upper_mark_eV": -1.1}}, "states_at_the_fermi_level_per_eV_per_atom": 0.18, "mean_states_per_eV_per_atom_in_ranges_from_the_fermi_level": {"−1.5 to 0 eV": 0.38, "−0.3 to 0 eV": 0.2, "0 to 0.3 eV": 0.22, "0 to 1.5 eV": 0.36}, "shares_at_the_fermi_level_percent": {"Sc 3d": 65, "Si 3p": 17, "Zn 3d": 1, "the rest": 16}, "states_at_the_fermi_level_per_eV_per_atom_of_its_element": {"Sc 3d": 0.35, "Zn 3d": 0.008, "Si 3p": 0.092}}, "ground_state": {"method": "r²SCAN", "program": "our DFT code", "energy_above_hull_meV_per_atom": 12, "magnetic_order": "none"}, "notes_on_the_results": {"notes": ["Within 1.5 eV of the Fermi level the density of states, per eV and atom and averaged over about 0.1 eV, is highest (0.55) at +0.70 eV. Within 1.5 eV of the Fermi level it is lowest (0.18) at −0.05 eV."]}, "run_times": {"this_property": ["Our DFT code, r²SCAN single point with density of states (12 atoms, 300 k-points, 1,805-point k-mesh for the density of states): 12 s on 16 vCPUs (AMD EPYC)."]}}